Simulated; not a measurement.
{"formula": "Mg2Fe3O8", "space_group": "C2/m", "property": "magnetic ground state among collinear orders", "method": {"name": "r²SCAN+U (U = 2.5 eV on Fe)", "program": "dft", "known_error": "On oxides and halides with a U in our tests, it told rightly whether a magnet has a net moment or is an antiferromagnet in 158 of 184, missed measured ordered moments by 0.3 μB on average, and gave an order to 10 of 11 that really have none. Its competing phases and elements may have used any of our builds. Put on one zero, their energies agreed within 0.13 meV per atom in nine of ten, but about one magnetic run in fifty ended in another state."}, "notes": ["The moments are spins alone, and a site's is that within a sphere whose radius is about 0.4 of its atom's shortest bond.", "A label such as Fe1 counts that element's sites, in the structure's order.", "The polarisation is averaged over about 0.1 eV."], "caution": "Some of these results are doubtful; see the notes after them.", "structure": {"cell": {"a": 10.253, "b": 5.78, "c": 4.937, "beta": 111.61}, "sites": [["Mg", "4i", 0.2767, 0, 0.8491], ["Fe", "2a", 0, 0, 0], ["Fe", "4h", 0, 0.262, 0.5], ["O", "4i", 0.11, 0, 0.4295], ["O", "4i", 0.3927, 0, 0.5755], ["O", "8j", 0.1146, 0.2342, 0.8853]], "relaxed_in": "r²SCAN+U (U = 2.5 eV on Fe)", "starting_structure": "a calculated one from the Alexandria database"}, "values": {"magnetic_order": "ferrimagnetic", "kind_of_order_is_decided_in_this_method": true, "net_moment_μB_per_formula_unit": 2.0, "magnetisation_T": 0.17, "site_moments_μB": {"Fe1": -3.97, "Fe2": 3.08, "O1": -0.16, "O2": 0.08, "O3": -0.09}, "spin_polarisation_at_fermi_level_percent": 100, "whole_band_gap_of_the_insulating_spin_eV": 1.34, "list_of_orders": [{"order": "the ground state's order (spins opposed in none of the Fe2–Fe2 pairs at 2.75 Å, all of the Fe1–Fe2 pairs at 2.89 Å, all at 5.01 Å and none of the Fe2–Fe2 pairs at 5.14 Å)", "energy_meV_per_magnetic_atom": -18.1}, {"order": "spins opposed in none of the Fe2–Fe2 pairs at 2.75 Å, half of the Fe1–Fe2 pairs at 2.89 Å, half at 5.01 Å and none of the Fe2–Fe2 pairs at 5.14 Å", "energy_meV_per_magnetic_atom": -7.7}, {"order": "spins opposed in none of the Fe2–Fe2 pairs at 2.75 Å, all of the Fe1–Fe2 pairs at 2.89 Å, none at 5.01 Å and all of the Fe2–Fe2 pairs at 5.14 Å", "energy_meV_per_magnetic_atom": -6.3}, {"order": "parallel spins", "energy_meV_per_magnetic_atom": 0}, {"order": "spins opposed in all of the Fe2–Fe2 pairs at 2.75 Å, all of the Fe1–Fe2 pairs at 2.89 Å, half at 5.01 Å and half of the Fe2–Fe2 pairs at 5.14 Å", "energy_meV_per_magnetic_atom": 11.6}]}, "ground_state": {"method": "r²SCAN+U", "program": "dft", "energy_above_hull_meV_per_atom": 155}, "notes_on_the_results": {"notes": ["By their coarse meshes of k-points, the list's energies can be several meV off.", "Learned potentials relaxed some other structures of this formula and put them higher, and DFT didn't calculate them, so one may still be lower.", "Spins are parallel out to 2.75 Å, and opposed in all of the Fe1–Fe2 pairs at 2.90 Å and in none of the Fe2–Fe2 pairs at 3.03 Å.", "This is the lowest state found from 14 collinear starts. The list's distances and energies, per Fe, are from rougher runs with fewer k-points, on the structure relaxed from parallel spins. With the two compared states relaxed and with the full k-points, this state lies 19.5 meV per Fe below parallel spins. The list leaves out further states, from +6.5 up.", "The electrons with a U may settle in several states, and this is the lowest that a search found in this cell.", "It is a half-metal, with its gap in the minority spin.", "The crystal comes out as a metal with its U, which suits insulators: a U favours moments, and an order of charges or orbitals that would open a gap can be missed."]}}